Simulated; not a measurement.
{"formula": "MgIn2Sn6", "space_group": "C2/m", "property": "optical response and colour of a metal", "method": {"name": "r²SCAN", "program": "dft", "known_error": "In our tests on 21 metals, its reflectance near 633 nm missed the measured one by 4 percentage points in the median, but by 19 to 28 in copper, TiN and AuAl₂, and in an earlier test by 38 in VN."}, "notes": ["The spectrum is that of independent particles, without local fields or spin–orbit coupling. The free electrons' damping isn't calculated, but taken as 0.1 eV. The transitions between bands are smeared by 0.1 eV, and their lifetimes, which would smooth peaks and dips, are left out.", "A reflectance is a flat surface's at normal incidence, and the colour is that of its mirror reflection in daylight. They and ε are means over polarisations. The film is free-standing and has that mean ε, and the sunlight is AM1.5G. The sphere is far smaller than the wavelength, and a value for a range is a mean over photon energy. The dip is the lowest clear local minimum from 390 to 750 nm, and its place is only rough."], "caution": "Some of these results are doubtful; see the notes after them.", "structure": {"cell": {"a": 13.286, "b": 9.466, "c": 4.75, "beta": 90.35}, "sites": [["Mg", "2a", 0, 0, 0], ["In", "4i", 0.3015, 0, 0.1782], ["Sn", "4i", 0.1862, 0, 0.6798], ["Sn", "8j", 0.0667, 0.2644, 0.7413]], "relaxed_in": "r²SCAN", "starting_structure": "a calculated one from the Alexandria database"}, "values": {"unscreened_plasma_energy_of_free_electrons_eV": null, "polarisation_of_plasmon_and_onset": "none, as they are those of the mean ε", "lowest_plasmon_eV": null, "interband_onset_eV": null, "reflectance_percent": {"450 nm": 59, "550 nm": 49, "633 nm": 46, "650 nm": 46}, "permittivity_at_633_nm": {"ε1": 15, "ε2": 17}, "dip_in_reflectance": {"wavelength_nm": 670, "reflectance_percent": 46}, "interband_ε2": {"0.5 eV": 11, "0.75 eV": 15, "1 eV": 18, "1.25 eV": 21, "1.5 eV": 19, "2 eV": 17, "3 eV": 28, "5 eV": 4.7}, "colour_CIELAB": {"L*": 76, "a*": 2, "b*": -9, "C*": 9}, "sunlight_absorbed_by_an_opaque_piece_percent": 49, "daylight_through_a_10_nm_film_percent": 20, "width_of_hyperbolic_range_eV": 0.0, "absorption_of_a_small_sphere_in_water_um2_per_um3": {"400 to 700 nm": 7.5, "700 to 1350 nm": 3.6}, "mean_interband_ε2_from_800_to_2500_nm": 17}, "ground_state": {"method": "r²SCAN", "program": "dft", "energy_above_hull_meV_per_atom": 68, "magnetic_order": "none"}, "notes_on_the_results": {"notes": ["In this method it is a semimetal, whose few free carriers depend on how the Fermi level is smeared. Their plasma energy comes out about 0.9 eV (1.0 along b, 0.9 at 11° from c and 0.8 at 11° from a), which is too rough to count as a value, and the plasmon gets none either.", "Up to 8 eV, the mean ε₂ of the transitions between bands has local peaks of 22 at 1.2 eV and 35 at 2.8 eV. It is already over 1 at 0.3 eV, the lowest energy that is looked at, so no onset is given.", "At 633 nm, depending on the polarisation, the reflectance runs from 43 to 48%, a contrast of 5 points.", "The absorption of a small sphere of it in water has no strong, clear peak between 0.5 and 5 eV, but rises to 88 μm² per μm³ by 5 eV. The sphere's plasmon needs ε₁ near −3.5 and a small ε₂.", "From 2.81 eV to 2.91 eV, ε₁ is negative for one polarisation and positive for another. But to count as hyperbolic it has to be larger in size than ε₂ in both, and no such range is 0.05 eV wide. Within that stretch it comes nearest at 2.85 eV, where ε is −4.3 + 37i at 35° from c and 3.8 + 30i at 35° from a.", "The remaining notes are on the crystal's structure and ground state.", "The ground state's bands, in r²SCAN, touch or overlap only slightly, and that functional can close a real gap."]}, "run_times": {"this_property": ["r²SCAN single point with independent-particle optics (9 atoms, 120 k-points, 60-point k-mesh for the optics, 140 bands, k·p interpolation between the k-points): 72 s on 4 vCPUs (AMD EPYC)."]}}